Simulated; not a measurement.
{"formula": "HoICl2", "space_group": "C2/m", "property": "refractive index and optical absorption", "method": {"name": "r²SCAN+rVV10 by independent particles, moved to HSE06's gap, without excitons, local fields, phonons or spin–orbit coupling", "program": "our DFT code", "known_error": "We have no test with 4f electrons held in the core, and in our tests on 54 other crystals with direct gaps over 1.2 eV, it missed the refractive index measured below the gap by 3% on average."}, "notes": ["Local fields would lower the index and the absorption most for light polarised perpendicular to its layers. In our tests on four layered semiconductors, that index less the one within the layers was 0.2 to 0.6 too high, so a large birefringence may be half the real one, and a small one many times too small or of the wrong sign. If p, d or f levels of I form a band edge, spin–orbit coupling mixes them, which can brighten a weak or forbidden transition, though not one that parity forbids, and can shrink the spread between polarisations. The 4f electrons of Ho are held in the core, so every transition from or to them is missing, and the real crystal can absorb light below these onsets.", "The onsets rest on HSE06's gap, which is too narrow in such halides, and leave out excitons, which lower a real edge and so take back part of that error. In our tests on five, that gap lay from 1.5 eV under the measured edge of absorption to 0.3 above it.", "Coordinates of k are in the reciprocal axes of the conventional cell.", "The remaining notes are on the crystal's structure and ground state.", "Ho is calculated as trivalent, with its 4f electrons held in the core, so their moment and levels are left out. Its PAW file is pslibrary's, regenerated with an added f projector that was set by agreement with VASP.", "The gap in r²SCAN+rVV10 is usually too narrow, but the 4f levels that are left out, above all Pr's and Tb's, can really lie inside a wide gap, and make the real one narrower still.", "With spin–orbit coupling a gap in r²SCAN+rVV10 is usually too narrow, so it needn't be nearer the real one than the gap without.", "The ground state's values with spin–orbit coupling are our DFT code's without it, plus the changes that VASP finds in r²SCAN, since our DFT code can't add it with our PAW files that hold 4f electrons in the core."], "caution": "Some of these results are doubtful; see the notes after them.", "values": {"refractive_index_at_long_wavelengths": 1.87, "electronic_permittivity": 3.5, "refractive_index_at_589_nm": 1.92, "refractive_index_at_589_nm_by_polarisation": {"at 38° from c": 1.85, "at 49° from a": 1.95, "along b": 1.96}, "birefringence_at_long_wavelengths": 0.096, "birefringence_at_589_nm": 0.113, "abbe_number": 26, "onset_of_direct_absorption_at_1_per_μm_eV": 4.75, "onset_above_band_gap_eV": 0.29, "onset_of_direct_absorption_at_10_per_μm_eV": 4.84, "direct_absorption_at_589_nm_per_μm": 0, "efficiency_of_an_ideal_solar_cell_0.5_μm_thick_by_direct_absorption_percent": 0.0}, "structure": {"cell": {"a": 6.681, "b": 12.775, "c": 6.441, "beta": 101.29}, "sites": [["Ho", "4g", 0, 0.1687, 0], ["I", "4i", 0.2228, 0, 0.2777], ["Cl", "8j", 0.2223, 0.3112, 0.2333]], "relaxed_in": "r²SCAN+rVV10", "starting_structure": "a calculated one, made by putting other elements into a structure from the Materials Project or the Crystallography Open Database and relaxing it with the learned potential PET-OMat"}, "ground_state": {"method": "r²SCAN+rVV10", "program": "our DFT code", "energy_above_hull_meV_per_atom": 10, "magnetic_order_without_4f_moments": "none"}, "notes_on_the_results": {"notes": ["Every transition is moved up by 0.66 eV, which makes the least direct gap 4.67 eV, as in HSE06. The band gap in HSE06 is 4.46 eV, and without phonons nothing is absorbed between the two.", "The transition across r²SCAN+rVV10's least direct gap, at a point near k = (0.14, 1, −0.17), is weak: its Kane energy 2|p|²/m is 0.05 eV, as a mean over polarisations. The first transition at that point whose mean Kane energy is 1 eV or more lies 0.16 eV higher.", "Some polarisation reaches 1 per μm at 4.72 eV, and at 4.85 eV all of them do, a spread of 0.13 eV. The first polarisation lies at 24° from a and the last at 33° from a, 56° apart.", "Up to 12 eV, the mean ε₂, smoothed by 0.1 eV, has peaks of 3.4 at 5.8 eV, 4.7 at 7.6 eV, 5.6 at 8.7 eV and 4.0 at 10.6 eV.", "Spin–orbit coupling, which is left out, narrows the least direct gap by an estimated 0.20 eV, and may move the onsets by as much.", "The remaining notes are on the crystal's structure and ground state.", "The ground state's band edges weren't searched for again with spin–orbit coupling, so its gap with that may be too wide."]}, "run_times": {"this_property": ["Our DFT code, HSE06 single point with band energies (8 atoms, 3×3×3 k-mesh, bands at 7 k-points): 82 s on 16 vCPUs (AMD EPYC).", "Our DFT code, r²SCAN+rVV10 single point with independent-particle optics (8 atoms, 80 k-points, 99 bands, k·p interpolation between the k-points): 74 s on 4 vCPUs (Intel Xeon).", "Our DFT code, r²SCAN+rVV10 single point with independent-particle optics (8 atoms, 80 k-points, 1 k-point for the optics, 33 empty bands): 38 s on 4 vCPUs (Intel Xeon).", "Together these used 29 vCPU-minutes."]}}